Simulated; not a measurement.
{"material": "amorphous Al₂SiO₅", "defect": "Cu in place of Al", "method": "These results are calculated by density functional theory, in the hybrid HSE06 unless a key names another functional. The film is modelled by 6 periodic cells, with no surface, which were chosen from 8 for a low energy, a wide gap and few dangling bonds. First the learned potential PET-MAD-S 1.6 quenched them from the melt at about 70 K/ps, with springs to keep hot anions from pairing. r²SCAN then aged each by keeping whichever of over 100 local disturbances lowered it, and r²SCAN+rVV10 relaxed it to zero stress. Plain r²SCAN then relaxed its atoms once more. Each site is a random Al atom of a cell. The film only relaxes about the defect, and isn't melted or annealed with it, so an impurity that was there during growth may be bonded otherwise. Our plane-wave PAW DFT code relaxed each charge at fixed volume and spin, first in r²SCAN (500 eV) from distorted starts and from the neighbouring charges' structures, and then in HSE06 (450 eV) from the best of those, at the k-point (¼, ¼, ¼), with Γ too for the band edges. Spin–orbit coupling and zero-point motion are left out. Charged cells have Kumagai and Oba's correction, and vertical levels that of Gake et al., both in our own code, with the film's dielectric constants from perturbation theory in r²SCAN, at Γ in one to three of its cells.", "known_error": "In our tests, mostly on vacancies, H and main-group guests in oxides and nitrides, a site's thermodynamic level in HSE06 moved by 0.05 eV in VASP at the same structures (root mean square), by 0.2 in a cell four times as large, and by 0.2 with 60% more starts, which moved a mean of six sites by 0.1. Most hardly moved, and a few by 1 eV or more. Those starts moved HSE06's vertical levels by 0.4 eV, and formation energies in both HSE06 and r²SCAN by 0.2, apart from two sites in Si₃N₄. Where we compared them, HSE06's gaps of such cells lay from about 1.5 eV under measured ones (SiO₂ and AlN) to about 1 over (Nb₂O₅), so whether a level near an edge is in a real film's gap isn't settled.", "check_against_measurements": "In HSE06, eleven vertical levels in amorphous oxides were 0.9 eV from measured absorption, photoemission and detrapping energies (root mean square), which misses our bar of 0.6, though an absorption also has the attraction that these leave out. The error in a change was 1.2 eV, against 2.1 for predicting none. HSE06's thermodynamic levels in two silicate glasses failed against redox potentials in melts: under 80% of pairs were in order, and changes were worse than predicting none. A melt compensates each charge and these cells don't, and the errors follow the defect's charge, by about 1 eV for each unit.", "warnings": ["Some of these results are doubtful; see the notes after them."], "definitions": "A level is the Fermi level at which two relaxed charges are equal in energy, whatever barrier lies between them. A vertical level keeps the atoms of its first charge, and has no attraction between electron and hole. Each method's edges are its own highest filled and lowest empty levels of the same cell with nothing added. They can be tail states, and they and the film's own traps can lie on the miscoordinated atoms that a fast quench leaves. U is the level at which a charge gains an electron less that at which it loses one. It is given only at sites where every carrier is on or beside the defect, and the spin on the Cu changes in both steps with no bond between anions made or broken, so its mean needn't be the difference of the mean levels. A carrier counts as spread if under about half of it lies in a sphere of 15 atoms' volume. So small a cell can't hold a shallow, hydrogen-like state. A state with no unpaired electron is spin-restricted. Each method has its own state of each charge, which is the lowest that it found, except that one with a spread carrier has to be 0.7 eV lower to count, and one with a carrier trapped elsewhere 0.5 eV. Charges that weren't tried can be lower, as the film itself can trap further carriers. A bond is any contact within 0.45 Å of the covalent radii's sum that no third atom bridges at over 80°. Formation energies have the Fermi level at the method's own valence edge, and exchange atoms with fcc Cu and fcc Al. They leave out what the glass itself gained, where undoing the defect shows a gain. If the Cu held all the change, its formal valence would be the charge plus 3. An atom's spin or share is that in its Voronoi cell.", "charges_tried": ["+1", "0", "−1", "−2"], "site": "1 of 6", "place_angstrom": [9.61, 1.82, 4.29], "bonds_of_the_Al_that_was_there_in_r2scan": "O at 1.69, O at 1.71, O at 1.77, O at 1.82 Å", "the_host_cells_atoms_by_number_of_bonds_in_r2scan": {"Al": {"4": 12, "5": 13, "6": 3}, "O": {"2": 24, "3": 45, "4": 1}, "Si": {"4": 14}}, "structure_before_relaxing_made_from_the_r2scan_host": {"lattice_angstrom": [[10.888, -0.079, 0.118], [-0.082, 11.377, -0.015], [0.118, -0.008, 10.495]], "positions_angstrom": {"Al1": [5.5, 3.49, 6.56], "Al2": [3.25, 6.73, 4.83], "Al3": [6.66, 0.63, 7.4], "Al4": [4.6, 1.28, 4.13], "Al5": [5.58, 9.27, 8.54], "Al6": [2.95, 8.2, 7.09], "Al7": [7.07, 10.8, 4.66], "Al8": [3.41, 3.93, 8.96], "Al9": [7.32, 7.3, 9.79], "Al10": [5.55, 6.61, 2.05], "Al11": [2.22, 10.09, 4.27], "Al12": [3.29, 8.35, 0.02], "Al13": [3.8, 2.05, 1.01], "Al14": [4.62, 9.95, 5.51], "Al15": [9.02, 7.96, 2.28], "Al16": [9.33, 3.24, 0.22], "Al17": [4.74, 3.98, 3.48], "Al18": [0.73, 3.46, 8.5], "Al19": [0.29, 7.69, 0.63], "Al20": [0.45, 5.85, 3.08], "Al21": [9.62, 0.6, 8.81], "Al22": [5.57, 4.76, 10.39], "Al23": [9.42, -0.14, 6.18], "Al24": [1.47, 1.46, 10.24], "Al25": [2.8, 3.67, 5.83], "Al26": [2.96, 6.21, 1.85], "Al27": [4.69, -0.07, 9.98], "O28": [5.91, 11.35, 5.91], "O29": [1.87, 6.25, 0.49], "O30": [9.1, 10.78, 9.96], "O31": [1.72, 8.86, 0.59], "O32": [4.51, 9.3, 7.14], "O33": [0.99, 4.33, 2.47], "O34": [4.35, 5.15, 2.04], "O35": [3.22, 8.73, 5.03], "O36": [10.42, 9.11, 1.55], "O37": [6.43, 4.31, 2.99], "O38": [10.54, 5.6, 7.31], "O39": [1.7, 6.98, 6.1], "O40": [3.65, 11.17, 4.59], "O41": [5.31, 0.79, 0.88], "O42": [8.51, 4.02, 7.63], "O43": [0.67, 11.32, 0.34], "O44": [1.83, 0.62, 6.98], "O45": [5.75, 11.18, 8.64], "O46": [1.2, 3.31, 6.74], "O47": [8.55, 3.14, 4.03], "O48": [3.86, 3.46, 7.25], "O49": [7.46, 1.96, 1.91], "O50": [10.23, 4.3, 9.44], "O51": [8.65, 0.37, 4.58], "O52": [5.95, 7.41, 8.39], "O53": [0.13, 1.73, 8.78], "O54": [10.65, 5.82, 4.75], "O55": [7.1, 9.13, 9.48], "O56": [8.29, 8.26, 0.65], "O57": [6.04, 5.1, 6.8], "O58": [0.31, 7.16, 9.46], "O59": [4.07, 7.54, 1.37], "O60": [4.59, 5.35, 8.96], "O61": [3.29, 0.87, 10.16], "O62": [10.76, 2.5, 0.82], "O63": [1.71, 10.34, 2.67], "O64": [2.11, 6.65, 3.3], "O65": [5.18, 2.76, 5.01], "O66": [10.33, 6.69, 2.04], "O67": [6.23, 6.29, 0.43], "O68": [0.82, 10.29, 5.3], "O69": [8.49, 6.39, 8.93], "O70": [5.0, 6.9, 3.96], "O71": [6.0, 9.29, 4.45], "O72": [4.32, 2.37, 2.73], "O73": [2.09, 2.12, 1.46], "O74": [2.94, 7.51, 8.95], "O75": [10.37, 10.71, 7.55], "O76": [4.47, 9.56, 9.96], "O77": [8.22, 9.8, 5.94], "O78": [1.95, 5.09, 8.53], "O79": [2.09, 2.92, 9.43], "O80": [8.64, 4.15, 1.52], "O81": [7.24, 10.61, 1.37], "O82": [10.53, 1.4, 5.81], "O83": [4.4, 3.42, 10.45], "O84": [9.08, 8.65, 3.85], "O85": [10.01, 7.87, 6.25], "O86": [4.07, 6.78, 6.61], "O87": [3.51, 4.82, 4.71], "O88": [7.44, 7.35, 5.41], "O89": [6.46, 2.4, 7.64], "O90": [2.37, 2.19, 4.96], "O91": [6.1, 0.36, 3.41], "O92": [8.39, 0.65, 7.43], "O93": [6.95, 4.0, 9.73], "O94": [1.82, 9.41, 7.62], "O95": [7.05, 7.41, 2.75], "O96": [10.97, 1.81, 3.29], "O97": [8.54, 2.11, 9.55], "Si98": [5.19, 6.17, 7.63], "Si99": [6.59, 0.62, 1.87], "Si100": [9.37, 5.23, 8.34], "Si101": [0.11, 6.65, 5.99], "Si102": [1.21, 1.78, 6.04], "Si103": [7.61, 3.11, 8.62], "Si104": [8.76, 8.36, 5.39], "Si105": [0.76, 2.8, 2.06], "Si106": [6.39, 7.7, 4.22], "Si107": [1.0, 10.53, 6.9], "Si108": [7.76, 3.45, 2.67], "Si109": [1.74, 6.44, 9.34], "Si110": [7.97, 9.81, 0.13], "Si111": [0.88, 10.13, 1.33], "Cu112": [9.61, 1.82, 4.29]}}, "gap_in_hse06_ev": 5.77, "gap_in_r2scan_ev": 4.63, "levels": [{"charges": "+1/0", "above_valence_edge_in_hse06_ev": 0.36, "below_conduction_edge_in_hse06_ev": 5.41, "above_valence_edge_in_r2scan_ev": -0.34, "notes_on_hse06": ["Here a carrier lies mainly on the film's atoms beyond the defect's first neighbours at charge +1, in a trap that the film has anyway or that the defect made."]}, {"charges": "0/−1", "above_valence_edge_in_hse06_ev": 1.76, "below_conduction_edge_in_hse06_ev": 4.01, "above_valence_edge_in_r2scan_ev": 1.45}, {"charges": "−1/−2", "above_valence_edge_in_hse06_ev": 4.55, "below_conduction_edge_in_hse06_ev": 1.23, "above_valence_edge_in_r2scan_ev": 3.54}], "vertical_levels": [{"from_charge": "0", "to_charge": "−1", "above_valence_edge_in_hse06_ev": 3.05, "below_conduction_edge_in_hse06_ev": 2.72}, {"from_charge": "−1", "to_charge": "0", "above_valence_edge_in_hse06_ev": 0.53, "below_conduction_edge_in_hse06_ev": 5.24}, {"from_charge": "−1", "to_charge": "−2", "above_valence_edge_in_hse06_ev": 6.93, "below_conduction_edge_in_hse06_ev": -1.16, "notes_on_hse06": ["Here it lies within the conduction band."]}, {"from_charge": "−2", "to_charge": "−1", "above_valence_edge_in_hse06_ev": 2.48, "below_conduction_edge_in_hse06_ev": 3.29}], "u_by_charge_in_hse06_ev": {"−1": 2.79}, "states_in_hse06": [{"charge": "+1", "unpaired_electrons": 1, "carriers": "some trapped elsewhere in the film", "lowest_of_the_charges_tried_at_fermi_levels": "below 0.36 eV", "formation_energy_in_r2scan_ev": 7.55, "correction_included_in_hse06_ev": 0.41, "bonds_of_the_added_Cu": "O at 1.75, O at 1.79, O at 1.83, O at 1.86 Å", "atoms_with_most_spin": [{"atom": "O80", "spin": 0.74, "from_the_added_atom_angstrom": 4.0, "bonds": "Si at 1.70, Al at 1.91 Å"}, {"atom": "O62", "spin": 0.14, "from_the_added_atom_angstrom": 3.1, "bonds": "Si at 1.60, Al at 1.70 Å"}], "other_minima": [{"uncorrected_energy_over_this_in_hse06_ev": 0.32, "unpaired_electrons": 3}, {"uncorrected_energy_over_this_in_hse06_ev": 0.68, "unpaired_electrons": 3, "carriers": "on or beside the defect"}], "unpaired_electrons_tried_in_either_method": [1, 3], "starts": {"HSE06": 6, "r²SCAN": 17}, "largest_force_ev_per_angstrom": 0.018, "relaxed_positions_of_atoms_that_moved_over_0.15_angstrom": {"Al4": [4.4, 1.35, 4.21], "Al7": [7.05, 10.97, 4.67], "Al10": [5.49, 6.76, 2.02], "Al16": [9.57, 2.91, -0.11], "Al18": [0.82, 3.55, 8.37], "Al20": [0.55, 6.07, 3.09], "Al22": [5.45, 4.79, 10.53], "O29": [1.95, 6.43, 0.4], "O33": [1.42, 4.74, 2.24], "O37": [6.45, 4.07, 2.74], "O43": [0.59, 11.43, 0.49], "O46": [1.23, 3.24, 6.61], "O47": [8.75, 3.26, 3.63], "O49": [7.56, 1.75, 1.78], "O51": [8.56, 0.7, 4.69], "O53": [-0.08, 1.82, 9.2], "O62": [10.49, 2.85, 1.33], "O64": [2.17, 6.83, 3.33], "O73": [1.96, 2.3, 1.36], "O77": [8.33, 9.91, 5.74], "O79": [2.12, 2.75, 9.19], "O80": [8.52, 3.99, 1.06], "O81": [7.12, 10.48, 1.38], "O82": [10.76, 1.17, 5.58], "O84": [9.24, 8.54, 3.81], "O90": [2.67, 2.08, 5.02], "O93": [6.81, 3.95, 9.87], "O96": [11.32, 2.81, 3.8], "O97": [8.39, 2.03, 9.5], "Si102": [1.37, 1.71, 5.95], "Si103": [7.48, 3.13, 8.71], "Si105": [0.87, 3.2, 2.15], "Si108": [7.76, 3.25, 2.38], "Cu112": [9.79, 2.02, 4.28]}}, {"charge": "0", "unpaired_electrons": 0, "carriers": "on or beside the defect", "lowest_of_the_charges_tried_at_fermi_levels": "above 0.36 eV and below 1.76 eV", "formation_energy_in_r2scan_ev": 7.21, "bonds_of_the_added_Cu": "O at 1.73, O at 1.78, O at 1.83, O at 1.86 Å", "other_minima": [{"uncorrected_energy_over_this_in_hse06_ev": 0.44, "unpaired_electrons": 2}], "unpaired_electrons_tried_in_either_method": [0, 2], "starts": {"HSE06": 2, "r²SCAN": 16}, "largest_force_ev_per_angstrom": 0.042, "relaxed_positions_of_atoms_that_moved_over_0.15_angstrom": {"Al4": [4.44, 1.35, 4.21], "Al20": [0.53, 6.0, 3.06], "Al26": [2.87, 6.06, 1.85], "O29": [1.93, 6.44, 0.39], "O31": [1.68, 8.96, 0.48], "O33": [1.39, 4.7, 2.16], "O43": [0.56, 11.44, 0.52], "O47": [8.48, 3.14, 3.89], "O51": [8.58, 0.6, 4.7], "O62": [10.77, 2.62, 0.99], "O77": [8.3, 9.87, 5.8], "O82": [10.78, 1.15, 5.56], "O90": [2.61, 2.11, 4.99], "O96": [11.09, 2.92, 3.67], "Si102": [1.37, 1.69, 5.97], "Si105": [0.87, 3.14, 2.1], "Si108": [7.71, 3.42, 2.5], "Cu112": [9.71, 1.99, 4.3]}}, {"charge": "−1", "unpaired_electrons": 1, "carriers": "on or beside the defect", "lowest_of_the_charges_tried_at_fermi_levels": "above 1.76 eV and below 4.55 eV", "formation_energy_in_r2scan_ev": 8.67, "correction_included_in_hse06_ev": 0.13, "bonds_of_the_added_Cu": "O at 1.82, O at 1.87, O at 1.95, O at 1.97 Å", "atoms_with_most_spin": [{"atom": "Cu112", "spin": 0.75}], "unpaired_electrons_tried_in_either_method": [1], "starts": {"HSE06": 1, "r²SCAN": 14}, "largest_force_ev_per_angstrom": 0.03, "relaxed_positions_of_atoms_that_moved_over_0.15_angstrom": {"Al4": [4.44, 1.34, 4.2], "Al26": [2.83, 6.08, 1.84], "O29": [1.92, 6.51, 0.38], "O31": [1.69, 8.99, 0.47], "O33": [1.39, 4.74, 2.08], "O37": [6.35, 4.42, 2.82], "O43": [0.56, 11.45, 0.53], "O47": [8.34, 3.3, 3.99], "O62": [10.8, 2.65, 0.95], "O82": [10.74, 1.19, 5.68], "O90": [2.62, 2.08, 5.02], "O96": [11.19, 2.89, 3.63], "Si102": [1.34, 1.68, 6.0], "Si105": [0.9, 3.16, 2.08], "Cu112": [9.65, 2.07, 4.29]}}, {"charge": "−2", "unpaired_electrons": 0, "carriers": "on or beside the defect", "lowest_of_the_charges_tried_at_fermi_levels": "above 4.55 eV", "formation_energy_in_r2scan_ev": 12.2, "correction_included_in_hse06_ev": 0.79, "bonds_of_the_added_Cu": "O at 1.81, O at 1.84 Å", "other_minima": [{"uncorrected_energy_over_this_in_hse06_ev": 0.24, "unpaired_electrons": 0}], "unpaired_electrons_tried_in_either_method": [0, 2], "starts": {"HSE06": 2, "r²SCAN": 20}, "largest_force_ev_per_angstrom": 0.018, "relaxed_positions_of_atoms_that_moved_over_0.15_angstrom": {"Al10": [5.52, 6.4, 2.11], "Al18": [0.72, 3.37, 8.32], "Al24": [1.71, 1.02, 9.48], "Al26": [2.79, 6.06, 1.9], "O29": [1.86, 6.45, 0.46], "O33": [1.24, 4.7, 2.22], "O34": [4.17, 5.05, 2.08], "O37": [6.31, 4.53, 2.77], "O44": [2.05, 0.2, 7.96], "O46": [1.13, 3.5, 6.47], "O47": [8.61, 3.83, 3.74], "O49": [7.39, 2.14, 1.91], "O59": [4.04, 7.4, 1.42], "O62": [10.52, 2.67, 1.33], "O63": [1.59, 10.43, 2.73], "O68": [1.1, 10.64, 5.49], "O73": [2.12, 2.31, 1.67], "O79": [2.13, 2.74, 9.13], "O80": [8.39, 4.32, 1.11], "O82": [10.6, 1.36, 5.95], "O90": [2.48, 2.06, 5.07], "O93": [6.75, 3.94, 9.56], "O94": [1.54, 9.07, 7.51], "O96": [11.33, 2.72, 3.86], "Si102": [0.85, 2.31, 5.22], "Si105": [0.85, 3.09, 2.18], "Si107": [1.07, 10.54, 7.12], "Si108": [7.72, 3.74, 2.45], "Cu112": [8.72, 2.12, 4.33]}}], "notes_on_the_results": {"warnings": ["HSE06 often shares a hole between two O in silica, as at five of our six sites of Al there, where spin resonance finds it on one."]}}